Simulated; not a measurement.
{"formula": "WO2IBr", "space_group": "Cc", "property": "orbital make-up of the electronic states", "method": {"name": "r²SCAN+rVV10, with Löwdin's projections of the states", "program": "our DFT code", "known_error": "In our tests on 61 crystals, our DFT code and VASP agreed within 0.05 eV on a centre and 1 point on a share nine times in ten, but another choice of orbitals often changes a share by 10 to 60% of itself, and typically moves a centre by 0.1 eV, or by 0.3 for an early metal's d and 0.7 for a metal's p."}, "notes": ["Our DFT code projects the states on free atoms' orbitals, made orthogonal by Löwdin's method, and our own script averages over energy, so counts and shares are approximate.", "A shell's centre is the mean energy of the middle 80% of its filled states, over all its element's atoms, and its marks are the means around their 10% and 90% points. Its count includes its share of the bonds, so a formally empty shell has one too.", "What a shell has below the lowest energy that is counted, as in the 2s bands of N, O and F, is left out, so its count can be short.", "Energies are from the valence-band top, and states are counted down to −12 eV. A shell may have gaps between its marks, so its centre is a mean and needn't be a level. Weight in a distant band can pull a mark far out, and the centre too.", "The shares of the highest filled and the lowest empty state are means over any states that are degenerate with them. Those within 0.3 eV can differ, since a flatter band nearby can outweigh that state.", "The rest of the states lies in shells that aren't named, such as most elements' outer s, or in no orbital, as between the atoms. Most metals' empty p shells aren't projected on, so their neighbours' counts and shares take in part of that weight.", "These states are calculated without spin–orbit coupling, which would split Br 4p, I 5p and W 5d.", "The remaining notes are on the crystal's structure and ground state.", "With spin–orbit coupling a gap in r²SCAN+rVV10 is usually too narrow, so it needn't be nearer the real one than the gap without."], "caution": "The crystal's structure or ground state is in some doubt; see the notes after the results.", "values": {"filled_shells": {"W 5d": {"electrons_per_atom": 3.4, "centre_eV": -4.98, "lower_mark_eV": -7.6, "upper_mark_eV": -1.7}, "O 2p": {"electrons_per_atom": 4.7, "centre_eV": -4.72, "lower_mark_eV": -7.4, "upper_mark_eV": -2.2}, "I 5p": {"electrons_per_atom": 5.1, "centre_eV": -1.73, "lower_mark_eV": -3.9, "upper_mark_eV": -0.4}, "Br 4p": {"electrons_per_atom": 5.3, "centre_eV": -2.08, "lower_mark_eV": -4.4, "upper_mark_eV": -1.0}}, "shares_within_0.3_eV_of_the_valence_band_top_percent": {"I 5p": 57, "Br 4p": 29, "W 5d": 10, "O 2p": 3, "the rest": 1}, "shares_within_0.3_eV_of_the_conduction_band_bottom_percent": {"W 5d": 81, "O 2p": 14, "I 5p": 1, "Br 4p": 1, "the rest": 2}, "shares_of_the_highest_filled_state_percent": {"Br 4p": 45, "I 5p": 40, "W 5d": 13, "O 2p": 1, "the rest": 1}, "shares_of_the_lowest_empty_state_percent": {"W 5d": 85, "O 2p": 12, "the rest": 2}}, "structure": {"cell": {"a": 16.485, "b": 3.882, "c": 7.473, "beta": 103.08}, "sites": [["W", "4a", 0, 0.0653, 0], ["O", "4a", 0.0003, 0, 0.2502], ["O", "4a", 0.0005, 0.4821, 0.5003], ["I", "4a", 0.1665, -0.0082, 0.5831], ["Br", "4a", 0.3465, 0.5024, 0.9234]], "relaxed_in": "r²SCAN+rVV10", "starting_structure": "a calculated one from the Open Quantum Materials Database"}, "ground_state": {"method": "r²SCAN+rVV10", "program": "our DFT code", "energy_above_hull_meV_per_atom": 0, "magnetic_order": "none"}, "notes_on_the_results": {"notes": ["The remaining notes are on the crystal's structure and ground state.", "At its size, the gap in r²SCAN+rVV10 is typically 20 to 40% too narrow, by our tests, and can be under half the real one."]}, "run_times": {"this_property": ["Our DFT code, r²SCAN+rVV10 single point with density of states (10 atoms, 256 k-points, 1,800-point k-mesh for the density of states): 2.3 min on 16 vCPUs (Intel Xeon)."]}}